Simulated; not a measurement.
{"formula": "Tl3Pu2TiSe6", "space_group": "C2/m", "property": "relaxed structure and formation energy", "method": {"name": "r²SCAN+rVV10", "program": "dft", "known_error": "On compounds of Pa to Cm in our tests, with or without rVV10, it missed over 50 measured formation enthalpies by 0.07 to 0.08 eV per atom and 147 volumes by 2.2% on average."}, "notes": ["A learned potential took the relaxation's first steps, and DFT finished it. No distortion of lower symmetry was looked for, except any that an order of spins or orbitals brings, so the crystal may be unstable against one.", "The hull is built from a list of measured and predicted phases of these elements, in the same method. Most of those were relaxed by a learned potential and then loosely by DFT, which in a few left the potential's cell as it was.", "In our tests the cohesive energies of 22 transition metals missed by 0.4 eV per atom on average, and a compound carries its elements' errors in proportion.", "In our tests the cohesive energies of Th to Cm missed by up to 1 eV per atom.", "Without spin–orbit coupling, which lowers free atoms of Tl, Pb, Bi and Po, the cohesive energy is too high.", "The density takes Pu's mass number as 244.", "A label such as Tl1 counts that element's sites, in the structure's order.", "Our list of phases has no other structure of this formula, so none was compared.", "A partly filled 5f shell has several states in r²SCAN, and a calculation can end in one that is up to 0.1 eV per atom above the lowest, with another gap and another ranking of the magnetic orders.", "The moments on plutonium are the spins alone, without the orbital moment, which opposes the spin and is usually as large or larger. The real moments on plutonium, and their order, may be quite different, or they may vanish. With five 5f electrons plutonium's real moment is about 1 μB at most, and with six it is zero, so a larger spin here doesn't mean a larger real moment.", "Plutonium has no stable isotope, so this crystal is radioactive.", "r²SCAN+rVV10 can choose the wrong magnetic order, or give one to a crystal that really has none."], "values": {"formation_energy_eV_per_atom": -1.248, "energy_above_hull_meV_per_atom": 30, "cohesive_energy_eV_per_atom": 4.21, "band_gap_eV": 0.55, "gap_is_direct": false, "least_direct_gap_eV": 0.57, "density_g_per_cm3": 8.08, "volume_Å3_per_atom": 27.81, "magnetic_order": "antiferromagnetic", "kind_of_order_is_decided_in_this_method": true, "net_moment_μB_per_formula_unit": 0.0, "dimensions_of_bonding": 3, "is_polar": false, "nearest_neighbours_Å": {"Ti–Se": 2.66, "Pu–Se": 2.9, "Tl–Se": 3.23}, "neighbours": {"Tl1": "6 Se (4 at 3.23 and 2 at 3.37 Å) [TlSe₆ octahedron, angles 72 to 108°]", "Tl2": "6 Se (4 at 3.24 and 2 at 3.38 Å) [TlSe₆ octahedron, angles 72 to 105°]", "Pu": "6 Se (2 at 2.90 and 4 at 2.92 Å) [PuSe₆ octahedron, angles 79 to 95°]", "Ti": "6 Se (4 at 2.66 and 2 at 2.73 Å) [TiSe₆ octahedron]", "Se1": "1 Ti at 2.73 Å, 2 Pu at 2.92 Å and 3 Tl (2 at 3.24 and 1 at 3.37 Å)", "Se2": "1 Ti at 2.66 Å, 2 Pu at 2.90 and 2.92 Å and 3 Tl (1 at 3.23, 1 at 3.24 and 1 at 3.38 Å)"}, "lowest_mixture_of_other_formulas": [{"formula": "TlPuSe2", "space_group": "R-3m", "share_of_atoms": 0.667, "formation_energy_eV_per_atom": -1.394, "structure_is_from": "Alexandria"}, {"formula": "TlTiSe2", "space_group": "P-3m1", "share_of_atoms": 0.333, "formation_energy_eV_per_atom": -1.046, "structure_is_by_analogy": true}], "energy_above_that_mixture_meV_per_atom": 30}, "structure": {"cell": {"a": 7.097, "b": 12.354, "c": 7.983, "beta": 107.57}, "sites": [["Tl", "2a", 0, 0, 0], ["Tl", "4g", 0, 0.326, 0], ["Pu", "4h", 0, 0.1646, 0.5], ["Ti", "2d", 0, 0.5, 0.5], ["Se", "4i", 0.2605, 0, 0.7105], ["Se", "8j", 0.2194, 0.3464, 0.6989]], "relaxed_in": "r²SCAN+rVV10", "before_relaxation": {"source": "a calculated one from the Alexandria database", "space_group": "C2/m", "cell": {"a": 7.079, "b": 12.215, "c": 8.093, "beta": 106.85}, "sites": [["Tl", "2a", 0, 0, 0], ["Tl", "4g", 0, 0.327, 0], ["Pu", "4h", 0, 0.1658, 0.5], ["Ti", "2d", 0, 0.5, 0.5], ["Se", "4i", 0.2582, 0, 0.7039], ["Se", "8j", 0.2201, 0.3455, 0.6968]]}}, "notes_on_the_results": {"notes": ["Through its 6 Se, each Tl shares edges with 6 Tl, 4 Pu and 2 Ti, and corners with 4 Pu and 2 Ti. Through its 6 Se, Pu shares edges with 6 Tl, 3 Pu and 3 Ti, and corners with 6 Tl. Through its 6 Se, Ti shares edges with 6 Tl and 6 Pu, and corners with 6 Tl.", "The formation energy is relative to hcp Tl, distorted δ-Pu (not its usual form, antiferromagnetic in r²SCAN+rVV10, unlike the real metal), ω-Ti (lower in r²SCAN+rVV10 than its usual form) and trigonal Se.", "In its magnetic order, a distortion strains the crystal by up to 0.9% and shifts atoms by up to 0.02 Å, which is averaged out in the structure that is given. Before that averaging, Ti has 6 Se (2 at 2.63, 2 at 2.68 and 2 at 2.73 Å).", "Its gap is called direct or indirect in the zone of the magnetic cell, which is twice as large as the crystal's primitive cell and folds its bands. r²SCAN puts the filled 5f levels of plutonium too high and the empty ones too low, so the real gap may be much wider than r²SCAN's. The calculation leaves out spin–orbit coupling, which may narrow or close its gap. In our tests on 202 insulators with thallium, it took 0.15 eV off the gap in the median, and up to 1.0.", "Its bands and formation energy have no values with spin–orbit coupling, since the run with it ended with other moments than the run without, which may or may not be the coupling's doing. In r²SCAN+rVV10 their gaps are 0.47 eV with it and 0.55 eV without it, on their own k-mesh."]}, "run_times": {"relaxation_and_ground_state": ["The learned potential PET-OMat, first guess at the structure, which DFT may not use (12 atoms): 14 s on 4 vCPUs (AMD EPYC).", "r²SCAN+rVV10 single point, 7 runs (12 atoms, spin-polarised): from 1.9 min to 6.3 min (both of those: 32 k-points, light settings) on 4 vCPUs (Intel Xeon), summing to 21 min.", "r²SCAN+rVV10 single point, 13 runs (spin-polarised): from 33 s (12 atoms, 48 k-points, light settings) to 18 min (24 atoms, 18 k-points, light settings) on 16 vCPUs (Intel Xeon), summing to 43 min.", "r²SCAN+rVV10 single point (24 atoms, 72 k-points, spin-polarised): 13 min on 32 vCPUs (Intel Xeon).", "r²SCAN+rVV10 relaxation, 5 runs (spin-polarised): from 3.4 min (12 atoms, 108 k-points, 2 steps) to 15 min (24 atoms, 32 k-points, 6 steps) on 16 vCPUs (Intel Xeon), summing to 52 min.", "r²SCAN+rVV10 relaxation, 2 runs (24 atoms, spin-polarised): 16 min (72 k-points, 2 steps) and 44 min (32 k-points, 11 steps) on 32 vCPUs (Intel Xeon).", "r²SCAN+rVV10 single point with band energies, 3 runs (24 atoms, spin-polarised): from 2.8 min (24 k-points, bands at 14 k-points) to 13 min (72 k-points, bands at 130 k-points) on 16 vCPUs (Intel Xeon), summing to 25 min.", "r²SCAN+rVV10+SOC single point with band energies (24 atoms, 24 k-points, bands at 14 k-points): 58 min on 32 vCPUs (Intel Xeon).", "Together these used 103 vCPU-hours."]}}